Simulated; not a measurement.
{"series": "Core levels of the products of the adsorption of the compounds MI4 on hydroxylated monoclinic HfO₂(-111), with 2.3 terminal OH and 2.3 bridging OH per nm²", "what_changes": "the central atom M", "about": "These values are gathered from the members' own records, and the series may have further members that aren't given here. A pair of members is compared in the methods that have both. The methods disagree on it if two put it in opposite orders, each by more than any stated margin, and it's otherwise too close to tell if one is within that margin. Signs are counted likewise. A percentage is null where the mean size is within the margin. Agreement between methods doesn't show that they're right.", "quantities": [{"quantity": "shift of the named atom's line from the free molecule's, in eV", "methods_and_checks": ["Plane-wave PAW DFT in VASP 6.6.1, as the difference of total energies with and without a core hole, corrected on a surface for the hole's periodic images. Each functional takes the same structure, which r²SCAN+rVV10 in our DFT code relaxed, mostly from a learned potential's proposal. Each element's binding energies are tied to one measured line, so the functionals' agreement on their size shows little, and it's their changes between members that test them. The runs have a frozen core, and on our test molecules r²SCAN's 2p shifts of Al, Si, P and S were on average 6 to 7% larger than all-electron PySCF's, by up to 0.6 eV, and some metals' were off by as large a share or more. A small shift whose initial- and final-state parts nearly cancel can be off by a larger one. A member with unlike atoms of an element gives the sort that its note names. Unless the quantity names an element, that atom can be of another element from one member to the next, as the one that binds comes first. Outside metals each face has its own zero, its vacuum level, so a change of binding energy between faces includes that of their potentials, and spectra wouldn't show it as it stands. Members can differ in their site and coverage, and their own records have the known errors."], "members": [{"member": "SiI4", "note": "2p3/2 of Si in I3Si, bonded to 3 I, and to O of the surface; counted from free SiI4's Si bonded to 4 I; its sort is unchecked against measurements", "r²SCAN": -0.99, "HSE06": -0.97, "PBEsol": -1.07}, {"member": "HfI4", "note": "4f7/2 of Hf in HfI3, bonded to 3 I, and to 3 O of the surface; counted from free HfI4's Hf bonded to 4 I; its sort is unchecked against measurements", "r²SCAN": -1.42, "HSE06": -1.41, "PBEsol": -1.48}], "agreement": {"margin": 0.1, "all methods": {"on_each_member's_sign": {"agree": 2, "disagree": 0}, "on_each_pair's_order": {"agree": 1, "disagree": 0}}, "HSE06 against r²SCAN": {"on_each_member's_sign": {"agree": 2, "disagree": 0}, "on_each_pair's_order": {"agree": 1, "disagree": 0}, "mean_difference": 0.015, "mean_absolute_difference_as_percent_of_the_mean_size": 1.2, "mean_absolute_difference_in_changes_between_members_as_percent_of_their_mean_size": 2.3}, "PBEsol against r²SCAN": {"on_each_member's_sign": {"agree": 2, "disagree": 0}, "on_each_pair's_order": {"agree": 1, "disagree": 0}, "mean_difference": -0.07, "mean_absolute_difference_as_percent_of_the_mean_size": 5.8, "mean_absolute_difference_in_changes_between_members_as_percent_of_their_mean_size": 4.7}}}, {"quantity": "I 3d5/2 binding energy from the clean face's vacuum level, in eV", "methods_and_checks": ["Plane-wave PAW DFT in VASP 6.6.1, as the difference of total energies with and without a core hole, corrected on a surface for the hole's periodic images. Each functional takes the same structure, which r²SCAN+rVV10 in our DFT code relaxed, mostly from a learned potential's proposal. Each element's binding energies are tied to one measured line, so the functionals' agreement on their size shows little, and it's their changes between members that test them. The runs have a frozen core, and on our test molecules r²SCAN's 2p shifts of Al, Si, P and S were on average 6 to 7% larger than all-electron PySCF's, by up to 0.6 eV, and some metals' were off by as large a share or more. A small shift whose initial- and final-state parts nearly cancel can be off by a larger one. A member with unlike atoms of an element gives the sort that its note names. Unless the quantity names an element, that atom can be of another element from one member to the next, as the one that binds comes first. Outside metals each face has its own zero, its vacuum level, so a change of binding energy between faces includes that of their potentials, and spectra wouldn't show it as it stands. Members can differ in their site and coverage, and their own records have the known errors."], "members": [{"member": "SiI4", "note": "3d5/2 of I, bonded to Hf of the surface; its sort is unchecked against measurements", "r²SCAN": 623.61, "HSE06": 623.62, "PBEsol": 623.71}, {"member": "HfI4", "note": "3d5/2 of I in HfI3, bonded to Hf, and to Hf of the surface; its sort is unchecked against measurements", "r²SCAN": 624.44, "HSE06": 624.49, "PBEsol": 624.49}], "agreement": {"margin": 0.1, "all methods": {"on_each_member's_sign": {"agree": 2, "disagree": 0}, "on_each_pair's_order": {"agree": 1, "disagree": 0}}, "HSE06 against r²SCAN": {"on_each_member's_sign": {"agree": 2, "disagree": 0}, "on_each_pair's_order": {"agree": 1, "disagree": 0}, "mean_difference": 0.03, "mean_absolute_difference_as_percent_of_the_mean_size": 0.0, "mean_absolute_difference_in_changes_between_members_as_percent_of_their_mean_size": 4.8}, "PBEsol against r²SCAN": {"on_each_member's_sign": {"agree": 2, "disagree": 0}, "on_each_pair's_order": {"agree": 1, "disagree": 0}, "mean_difference": 0.075, "mean_absolute_difference_as_percent_of_the_mean_size": 0.0, "mean_absolute_difference_in_changes_between_members_as_percent_of_their_mean_size": 6.0}}}, {"quantity": "shift from the substrate's own line, of a surface atom that the species has changed, in eV", "methods_and_checks": ["Plane-wave PAW DFT in VASP 6.6.1, as the difference of total energies with and without a core hole, corrected on a surface for the hole's periodic images. Each functional takes the same structure, which r²SCAN+rVV10 in our DFT code relaxed, mostly from a learned potential's proposal. Each element's binding energies are tied to one measured line, so the functionals' agreement on their size shows little, and it's their changes between members that test them. The runs have a frozen core, and on our test molecules r²SCAN's 2p shifts of Al, Si, P and S were on average 6 to 7% larger than all-electron PySCF's, by up to 0.6 eV, and some metals' were off by as large a share or more. A small shift whose initial- and final-state parts nearly cancel can be off by a larger one. A member with unlike atoms of an element gives the sort that its note names. Unless the quantity names an element, that atom can be of another element from one member to the next, as the one that binds comes first. Outside metals each face has its own zero, its vacuum level, so a change of binding energy between faces includes that of their potentials, and spectra wouldn't show it as it stands. Members can differ in their site and coverage, and their own records have the known errors."], "members": [{"member": "SiI4", "note": "4f7/2 of surface Hf bonded to 6 O, and to I of the species; its sort is unchecked against measurements", "r²SCAN": -0.02, "HSE06": -0.01, "PBEsol": -0.02}, {"member": "HfI4", "note": "1s of surface O bonded to H and Hf, and to Hf of the species; its sort is unchecked against measurements", "r²SCAN": 1.31, "HSE06": 1.32, "PBEsol": 1.19}], "agreement": {"margin": 0.1, "all methods": {"on_each_member's_sign": {"agree": 1, "disagree": 0, "too_close_to_tell": 1}, "on_each_pair's_order": {"agree": 1, "disagree": 0}}, "HSE06 against r²SCAN": {"on_each_member's_sign": {"agree": 1, "disagree": 0, "too_close_to_tell": 1}, "on_each_pair's_order": {"agree": 1, "disagree": 0}, "mean_difference": 0.01, "mean_absolute_difference_as_percent_of_the_mean_size": 1.5, "mean_absolute_difference_in_changes_between_members_as_percent_of_their_mean_size": 0.0}, "PBEsol against r²SCAN": {"on_each_member's_sign": {"agree": 1, "disagree": 0, "too_close_to_tell": 1}, "on_each_pair's_order": {"agree": 1, "disagree": 0}, "mean_difference": -0.06, "mean_absolute_difference_as_percent_of_the_mean_size": 9.0, "mean_absolute_difference_in_changes_between_members_as_percent_of_their_mean_size": 9.0}}}]}